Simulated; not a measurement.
{"formula": "Ni3Ge2O5(OH)4", "space_group": "P31m", "property": "band gap and magnetic moments under pressure", "method": {"name": "r²SCAN+U+rVV10 (U = 2.4 eV on Ni), from cells of slightly less and more volume with the shape and atoms relaxed, at 0 K", "program": "dft", "known_error": "In our tests of r²SCAN on nine mostly stiff crystals without moments, the gap's dE/d ln V was on average 1.0 eV from the measured one and its dE/dP 7 meV per GPa, though a soft crystal's error per GPa can be many times that, and those tests say nothing of a magnet's slopes."}, "notes": ["Its molecules, chains or layers are only weakly bound to one another, so the modulus, and any slope per GPa, is rough.", "The remaining notes are on the crystal's structure and ground state.", "In our tests on oxides of divalent Mn or Ni, the gap in r²SCAN with a U was mostly too narrow, by up to 1.8 eV.", "r²SCAN+U+rVV10 can choose the wrong magnetic order, or give one to a crystal that really has none."], "caution": "The crystal's structure or ground state is in some doubt; see the notes after the results.", "values": {"gap_slope_with_pressure_meV_per_GPa": -44.4, "gap_slope_with_log_volume_eV": 3.02, "least_direct_gap_slope_with_log_volume_eV": 3.02, "log_moment_slope_with_log_volume": -0.01, "hydrostatic_bulk_modulus_GPa": 67.9}, "structure": {"cell": {"a": 5.37, "c": 7.352}, "sites": [["Ni", "3c", 0.3309, 0, 0], ["Ge", "2b", "1/3", "2/3", 0.3859], ["O", "1a", 0, 0, 0.1475], ["O", "2b", "1/3", "2/3", 0.1526], ["O", "3c", 0.5888, 0, 0.4807], ["O", "3c", 0.6652, 0, 0.8705], ["H", "1a", 0, 0, 0.2785], ["H", "3c", 0.6607, 0, 0.7391]], "relaxed_in": "r²SCAN+U+rVV10 (U = 2.4 eV on Ni)", "starting_structure": "a calculated one from the Open Quantum Materials Database"}, "ground_state": {"method": "r²SCAN+U+rVV10", "program": "dft", "energy_above_hull_meV_per_atom": 11, "band_gap_eV": 1.98, "magnetic_order": "ferromagnetic", "kind_of_order_is_decided_in_this_method": false}, "notes_on_the_results": {"notes": ["With 2% less and more volume (steps of 0.02 in ln V), and the shape and atoms relaxed, in the same magnetic order, the pressure changes by +1.46 and −1.25 GPa, which is a bulk modulus of 67.9 GPa. Each 1% of volume changes a by 0.27% and c by 0.46%.", "The r²SCAN+U+rVV10 gap changes by −62 meV when squeezed and by +59 meV when stretched, so dE/d ln V is 3.02 eV and dE/dP is −44.4 meV per GPa.", "The gap stays direct, so the least direct gap has nearly the same slope.", "The integral of the spin density's size, which is 0.34 μB per atom, changes by +0.01% when squeezed and by −0.01% when stretched, so d ln m/d ln V is −0.01. The net moment doesn't change.", "The remaining notes are on the crystal's structure and ground state.", "The magnetic order is undecided, since the lowest states are too close to rank with confidence."]}, "run_times": {"this_property": ["r²SCAN+U+rVV10 relaxation in a fixed cell, 7 runs (18 atoms, 245 k-points, spin-polarised): from 17 s (1 step) to 54 s (5 steps) on 16 vCPUs (Intel Xeon), summing to 3.9 min.", "r²SCAN+U+rVV10 single point with band energies, 3 runs (18 atoms, 245 k-points, spin-polarised): from 18 s (bands at 25 k-points) to 19 s (bands at 34 k-points) on 16 vCPUs (Intel Xeon), summing to 55 s.", "Together these used 77 vCPU-minutes."]}}